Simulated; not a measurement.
{"formula": "NaSrAs", "space_group": "P-62m", "property": "Seebeck coefficient against doping and temperature", "of": {"carriers": "electrons"}, "method": {"name": "Boltzmann equation at a constant relaxation time, on r²SCAN's bands with spin–orbit coupling and without rVV10", "program": "The DFT code and BoltzTraP2 26.3.1", "known_error": "In our only tests with gaps over 1 eV in r²SCAN, on three oxides and TiCoSb, whose gaps reach 2.2 eV, it fell short of all 14 measured coefficients, typically by a third."}, "notes": ["BoltzTraP2 interpolated the bands from 74 k-points that symmetry leaves distinct, and misses further points near the edges by about 3 meV.", "Each mass is that of one parabolic band with as many electrons and the same conductivity or Seebeck coefficient.", "The values without an axis are for grains of all orientations side by side.", "While one sign of carrier conducts, the coefficient depends on how the relaxation time changes with energy, and not on its length. The second set of values has scattering in proportion to the density of states, which in doped crystals missed measurements by more, nearly always falling short, and sometimes had the wrong sign.", "Doping only moves the Fermi level in the static crystal's bands, which is crude at 10²¹ per cm³. Phonon drag and polarons are left out, and whether the crystal can be so doped or so heated isn't calculated.", "The remaining notes are on the crystal's structure and ground state.", "The gap in r²SCAN+rVV10 is typically 20 to 30% too narrow, by our tests."], "caution": "Some of these results are doubtful; see the notes after them.", "values": {"net_doping_per_cm3": [1e+18, 1e+19, 1e+20, 1e+21], "seebeck_coefficient_microvolt_per_K": {"300 K": [-267, -105, -50, null], "600 K": [-372, -193, -100, null], "900 K": [-460, -274, -149, null]}, "seebeck_coefficient_with_scattering_by_density_of_states_microvolt_per_K": {"300 K": [-210, -56, 10, null], "600 K": [-296, -113, -1, null], "900 K": [-357, -167, -26, null]}, "seebeck_coefficient_by_axis_microvolt_per_K": {"a": {"300 K": [-262, -98, -41, null], "600 K": [-358, -176, -89, null], "900 K": [-440, -254, -138, null]}, "c": {"300 K": [-274, -115, -56, null], "600 K": [-390, -211, -109, null], "900 K": [-481, -294, -158, null]}}, "conductivity_over_relaxation_time_1e18_per_ohm_m_s": {"300 K": [0.15, 1.4, 8.0, null], "600 K": [0.13, 1.2, 7.8, null], "900 K": [0.1, 0.96, 7.2, null]}, "conductivity_over_relaxation_time_by_axis_1e18_per_ohm_m_s": {"a": {"300 K": [0.14, 1.2, 5.1, null], "600 K": [0.11, 0.94, 5.1, null], "900 K": [0.078, 0.72, 4.7, null]}, "c": {"300 K": [0.18, 1.7, 14, null], "600 K": [0.17, 1.6, 13, null], "900 K": [0.15, 1.4, 12, null]}}, "undoped_seebeck_coefficient_microvolt_per_K": {"900 K": -605}, "undoped_seebeck_coefficient_with_scattering_by_density_of_states_microvolt_per_K": {"900 K": -799}, "undoped_seebeck_coefficient_by_axis_microvolt_per_K": {"a": {"900 K": -751}, "c": {"900 K": -475}}, "undoped_conductivity_over_relaxation_time_1e18_per_ohm_m_s": {"900 K": 0.00047}, "undoped_conductivity_over_relaxation_time_by_axis_1e18_per_ohm_m_s": {"a": {"900 K": 0.00033}, "c": {"900 K": 0.00075}}, "undoped_carriers_of_each_sign_per_cm3": {"900 K": 3900000000000000.0}, "fermi_level_above_the_conduction_band_bottom_eV": {"300 K": [-0.01, 0.08, 0.29, null], "600 K": [-0.09, 0.05, 0.27, null], "900 K": [-0.2, -0.01, 0.23, null]}, "conductivity_mass_in_electron_masses": {"300 K": [0.19, 0.21, 0.35, null], "600 K": [0.22, 0.24, 0.36, null], "900 K": [0.28, 0.29, 0.39, null]}, "seebeck_mass_in_electron_masses": {"300 K": [0.17, 0.18, 0.36, null], "600 K": [0.19, 0.21, 0.39, null], "900 K": [0.26, 0.27, 0.43, null]}, "highest_power_factor_over_relaxation_time_1e10_W_per_m_K2_s": {"300 K": 3.4, "600 K": 12, "900 K": 23}, "doping_at_that_power_factor_per_cm3": {"300 K": 3e+20, "600 K": 5e+20, "900 K": 5e+20}, "seebeck_coefficient_at_that_power_factor_microvolt_per_K": {"300 K": -41, "600 K": -68, "900 K": -97}, "with_a_coefficient_of_at_least_100_microvolt_per_K": {"highest_power_factor_over_relaxation_time_1e10_W_per_m_K2_s": {"300 K": 1.5, "600 K": 7.9, "900 K": 23}, "doping_at_that_power_factor_per_cm3": {"300 K": 6e+18, "600 K": 1e+20, "900 K": 4e+20}, "seebeck_coefficient_at_that_power_factor_microvolt_per_K": {"300 K": -134, "600 K": -100, "900 K": -101}}, "gap_of_these_bands_eV": 1.47}, "structure": {"cell": {"a": 7.79, "c": 4.57}, "sites": [["Na", "3f", 0.2416, 0, 0], ["Sr", "3g", 0.5842, 0, 0.5], ["As", "1b", 0, 0, 0.5], ["As", "2c", "1/3", "2/3", 0]], "relaxed_in": "r²SCAN+rVV10", "starting_structure": "a measured one from the Crystallography Open Database"}, "ground_state": {"method": "r²SCAN+rVV10", "program": "dft", "energy_above_hull_meV_per_atom": 0, "magnetic_order": "none"}, "notes_on_the_results": {"notes": ["The bands have a gap of 1.47 eV, against a gap of 1.51 eV without spin–orbit coupling.", "Within 0.3 eV of their bottom, the conduction bands have minima at Γ (one valley).", "The undoped values hang on the gap, and the coefficient above all on the assumption that electrons and holes have the same relaxation time. At 900 K they hold only for a perfect crystal, since a real one's defects can outnumber so few carriers. At 900 K the coefficient can be tens of μV/K off, since the sums count no state over 18 kT from the Fermi level. At 300 and 600 K the gap is too wide for the sums to give them.", "A null Seebeck coefficient at one doping is where the Fermi level would lie over 0.5 eV beyond the gap, which wasn't calculated.", "The highest power factor is sought among the dopings of 10¹⁷ to 10²¹ per cm³ that give the coefficient the carriers' own sign, and leave the Fermi level within 0.5 eV of the gap. At 300, 600 and 900 K its coefficient is under 100 μV/K in size, so the carriers' own conduction of heat would leave a poor thermoelectric."]}, "run_times": {"this_property": ["r²SCAN single point, 2 runs (9 atoms): 9 s (45 k-points) and 12 s (200 k-points) on 4 vCPUs (AMD EPYC).", "r²SCAN single point with band energies, 2 runs (9 atoms, 45 k-points): 9 s (bands at 3 k-points) and 21 s (bands at 52 k-points) on 4 vCPUs (AMD EPYC).", "r²SCAN+SOC single point with band energies, 3 runs (9 atoms, 45 k-points): from 16 s (bands at 23 k-points) to 22 s (bands at 25 k-points) on 16 vCPUs (AMD EPYC), summing to 58 s.", "BoltzTraP2, band interpolation and Boltzmann transport (9 atoms, 20 bands, 74 irreducible k-points): 6 s on 4 vCPUs (AMD EPYC).", "BoltzTraP2, band interpolation and search for valleys (9 atoms, 20 bands, 74 irreducible k-points): 3 s on 4 vCPUs (AMD EPYC).", "Together these used 19 vCPU-minutes."]}}